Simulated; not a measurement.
{"formula": "LiCoAlF6", "space_group": "P4_2nm", "property": "band gap", "method": {"name": "HSE06, without phonons or spin–orbit coupling", "program": "dft", "known_error": "In our tests on 44 magnetic insulators of 3d metals, HSE06 missed the measured gap, mostly an edge of absorption, by 0.7 eV on average, and was usually too wide."}, "notes": ["Whether the gap is direct is judged in the zone of the magnetic cell, which is twice as large as the crystal's primitive cell and folds its bands.", "Excitations within a partly filled d shell can absorb light far below this gap.", "The remaining notes are on the crystal's structure and ground state.", "r²SCAN+U can choose the wrong magnetic order, or give one to a crystal that really has none."], "caution": "The crystal's structure or ground state is in some doubt; see the notes after the results.", "structure": {"cell": {"a": 4.562, "c": 8.894}, "sites": [["Li", "2a", 0, 0, 0], ["Co", "2a", 0, 0, 0.3288], ["Al", "2a", 0, 0, 0.6647], ["F", "4c", 0.1905, 0.1905, 0.5146], ["F", "4c", 0.1877, 0.1877, 0.8169], ["F", "4c", 0.2185, 0.2185, 0.1626]], "relaxed_in": "r²SCAN+U (U = 2.3 eV on Co)", "starting_structure": "a guess, made by putting other elements into a known structure and scaling its cell"}, "values": {"band_gap_eV": 5.29, "gap_type": "direct", "least_direct_gap_eV": 5.29, "sizes_of_the_largest_moments_within_atomic_spheres_μB": {"Co": 2.66}}, "ground_state": {"method": "r²SCAN+U", "program": "dft", "energy_above_hull_meV_per_atom": 0, "band_gap_eV": 4.11, "magnetic_order": "antiferromagnetic", "kind_of_order_is_decided_in_this_method": false}, "notes_on_the_results": {"notes": ["The remaining notes are on the crystal's structure and ground state.", "The magnetic order is undecided, since the lowest states are too close to rank with confidence."]}, "run_times": {"this_property": ["HSE06 single point with band energies (36 atoms, 16 k-points, bands at 5 k-points, spin-polarised): 2.1 min on 16 vCPUs (Intel Xeon)."]}}